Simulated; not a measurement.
{"formula": "VRuP", "space_group": "P2_1/m", "property": "magnetic ground state among collinear orders", "method": {"name": "r²SCAN", "program": "dft", "known_error": "On metals of V to Ni other than oxides and halides in our tests, it told rightly whether a magnet has a net moment or is an antiferromagnet in 82 of 96, made strong magnets' net moments 14% too large on average, and gave moments to 13 of 22 that have no magnetic order. Its competing phases and elements may have used any of our builds. Put on one zero, their energies agreed within 0.13 meV per atom in nine of ten, but about one magnetic run in fifty ended in another state."}, "notes": ["The moments are spins alone, and a site's is that within a sphere whose radius is about 0.4 of its atom's shortest bond.", "A label such as V1 counts that element's sites, in the structure's order.", "Plain r²SCAN's moments in the antiferromagnetic metals that we tested were about right where the measured ones are large, but 1 to 2 μB too high where those are about 2 μB or less. Plain r²SCAN also gives moments, small or large, to many metals that have no magnetic order.", "r²SCAN's large moments on V made several metals' volumes over 5% too large in our tests."], "caution": "Some of these results are doubtful; see the notes after them.", "values": {"magnetic_order": "antiferromagnetic", "kind_of_order_is_decided_in_this_method": false, "net_moment_μB_per_formula_unit": 0.0, "site_moments_μB": {"V1": [1.47, -1.47], "V2": [1.66, -1.66], "V3": [1.45, -1.45], "Ru2": [0.14, -0.14]}, "list_of_orders": [{"order": "the ground state's order (spins opposed in all of the V1–V2 pairs at 3.04 Å, none of the V1–V3 pairs at 3.10 Å, all of the V3–V3 pairs at 3.18 Å and all of the V1–V2 pairs at 3.34 Å)", "energy_meV_per_magnetic_atom": -70}, {"order": "spins opposed in all of the V1–V2 pairs at 3.04 Å, none of the V1–V3 pairs at 3.10 Å, none of the V3–V3 pairs at 3.18 Å and all of the V1–V2 pairs at 3.34 Å", "energy_meV_per_magnetic_atom": -69}, {"order": "spins opposed in all of the V1–V2 pairs at 3.04 Å, half of the V1–V3 pairs at 3.10 Å, all of the V3–V3 pairs at 3.18 Å and all of the V1–V2 pairs at 3.34 Å", "energy_meV_per_magnetic_atom": -66}, {"order": "parallel spins", "energy_meV_per_magnetic_atom": 0}]}, "structure": {"cell": {"a": 6.06, "b": 3.762, "c": 10.478, "beta": 91.51}, "sites": [["V", "2e", 0.0164, 0.25, 0.2123], ["V", "2e", 0.5345, 0.25, 0.1193], ["V", "2e", 0.6593, 0.25, 0.4219], ["Ru", "2e", 0.0263, 0.25, 0.5894], ["Ru", "2e", 0.1541, 0.25, 0.9647], ["Ru", "2e", 0.6385, 0.25, 0.7056], ["P", "2e", 0.2454, 0.25, 0.4111], ["P", "2e", 0.2727, 0.25, 0.7558], ["P", "2e", 0.767, 0.25, 0.9139]], "relaxed_in": "r²SCAN", "starting_structure": "a calculated one from the Alexandria database"}, "ground_state": {"method": "r²SCAN", "program": "dft", "energy_above_hull_meV_per_atom": 40}, "notes_on_the_results": {"notes": ["By their coarse meshes of k-points, the list's energies can be several meV off.", "The crystal lies 40 meV per atom above another structure of this formula, one built by analogy with a form of TaRuP, in space group Pnma.", "The magnetic order is undecided, since the lowest states are too close to rank with confidence. One of them has a net moment of 0.3 μB per formula unit, and the values are for another. Spins are opposed in all of the V1–V2 pairs at 3.05 Å and in none of the V1–V3 pairs at 3.12 Å. The spins form (001) layers 1.0 to 2.5 Å apart, two up and two down.", "This is the lowest state found from 43 collinear starts. The list's distances and energies, per V, are from rougher runs with fewer k-points, on the structure relaxed from parallel spins. With the two compared states relaxed and with the full k-points, this state lies 75 meV per V below parallel spins. The list leaves out further states, from −58 up."]}}